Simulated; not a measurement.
{"formula": "CaTi5O11", "space_group": "Pnma", "property": "Seebeck coefficient against doping and temperature", "of": {"carriers": "electrons"}, "method": {"name": "Boltzmann equation at a constant relaxation time, on r²SCAN's bands with spin–orbit coupling", "program": "The DFT code and BoltzTraP2 26.3.1", "known_error": "In our only tests with gaps over 1 eV in r²SCAN, on three oxides and TiCoSb, whose gaps reach 2.2 eV, it fell short of all 14 measured coefficients, typically by a third. Our checks add no k-points between the lines that a note describes, so a value can occasionally be off by several times what they show, above all where many bands cross near an edge, as in a supercell."}, "notes": ["Each mass is that of one parabolic band with as many electrons and the same conductivity or Seebeck coefficient.", "The values without an axis are for grains of all orientations side by side.", "While one sign of carrier conducts, the coefficient depends on how the relaxation time changes with energy, and not on its length. The second set of values has scattering in proportion to the density of states, which in doped crystals missed measurements by more, nearly always falling short, and sometimes had the wrong sign.", "Doping only moves the Fermi level in the static crystal's bands, which is crude at 10²¹ per cm³. Phonon drag and polarons are left out, and whether the crystal can be so doped or so heated isn't calculated.", "The remaining notes are on the crystal's structure and ground state.", "In a wide-gap oxide of Ti, V, Nb, Ta, Mo or W, the gap in r²SCAN is typically 0 to 15% below the measured edge of absorption, by our tests."], "caution": "Some of these results are doubtful; see the notes after them.", "structure": {"cell": {"a": 12.047, "b": 17.791, "c": 3.767}, "sites": [["Ca", "4c", 0.1191, 0.25, 0.0066], ["Ti", "4c", 0.4067, 0.25, 0.9729], ["Ti", "8d", 0.0668, 0.0775, 0.5004], ["Ti", "8d", 0.2283, 0.5752, 0.5007], ["O", "4c", 0.4235, 0.25, 0.5015], ["O", "8d", 0.0456, 0.1779, 0.5013], ["O", "8d", 0.0793, 0.5452, 0.5003], ["O", "8d", 0.1063, 0.0765, 0.0007], ["O", "8d", 0.2097, 0.675, 0.4993], ["O", "8d", 0.2403, 0.0544, 0.5006]], "relaxed_in": "r²SCAN", "starting_structure": "a calculated one from the Materials Cloud three-dimensional crystals database, as copied in the data set Massive Atomic Diversity"}, "values": {"net_doping_per_cm3": [1e+18, 1e+19, 1e+20, 1e+21], "seebeck_coefficient_microvolt_per_K": {"300 K": [-700, -502, -304, -115], "600 K": [-763, -565, -366, -170], "900 K": [-803, -605, -407, -210]}, "seebeck_coefficient_with_scattering_by_density_of_states_microvolt_per_K": {"300 K": [-675, -477, -282, -97], "600 K": [-732, -534, -335, -135], "900 K": [-767, -568, -370, -170]}, "seebeck_coefficient_by_axis_microvolt_per_K": {"a": {"300 K": [-647, -449, -250, -51], "600 K": [-729, -531, -334, -156], "900 K": [-822, -624, -427, -248]}, "b": {"300 K": [null, null, null, null], "600 K": [null, null, null, null], "900 K": [null, null, null, null]}, "c": {"300 K": [-718, -520, -322, -126], "600 K": [-772, -573, -375, -175], "900 K": [-804, -606, -407, -209]}}, "conductivity_over_relaxation_time_1e18_per_ohm_m_s": {"300 K": [0.0066, 0.066, 0.66, 6.2], "600 K": [0.0054, 0.054, 0.54, 4.9], "900 K": [0.004, 0.04, 0.4, 3.7]}, "conductivity_over_relaxation_time_by_axis_1e18_per_ohm_m_s": {"a": {"300 K": [0.0026, 0.026, 0.25, 1.5], "600 K": [0.0014, 0.014, 0.14, 1.1], "900 K": [0.001, 0.01, 0.1, 0.9]}, "b": {"300 K": [null, null, null, null], "600 K": [null, null, null, null], "900 K": [null, null, null, null]}, "c": {"300 K": [0.014, 0.14, 1.4, 15], "600 K": [0.013, 0.13, 1.3, 12], "900 K": [0.0099, 0.099, 0.99, 9.1]}}, "fermi_level_above_the_conduction_band_bottom_eV": {"300 K": [-0.15, -0.09, -0.03, 0.06], "600 K": [-0.35, -0.23, -0.11, 0.02], "900 K": [-0.58, -0.4, -0.22, -0.03]}, "conductivity_mass_in_electron_masses": {"300 K": [4.3, 4.3, 4.3, 4.5], "600 K": [5.2, 5.2, 5.2, 5.7], "900 K": [7.0, 7.0, 7.0, 7.7]}, "seebeck_mass_in_electron_masses": {"300 K": [4.9, 4.9, 4.9, 4.3], "600 K": [4.0, 4.0, 4.0, 3.7], "900 K": [3.7, 3.7, 3.7, 3.5]}, "highest_power_factor_over_relaxation_time_1e10_W_per_m_K2_s": {"300 K": 9.3, "600 K": 14, "900 K": 16}, "doping_at_that_power_factor_per_cm3": {"300 K": 5e+20, "600 K": 9e+20, "900 K": 1e+21}, "seebeck_coefficient_at_that_power_factor_microvolt_per_K": {"300 K": -167, "600 K": -183, "900 K": -210}, "gap_of_these_bands_eV": 3.02}, "ground_state": {"method": "r²SCAN", "program": "dft", "energy_above_hull_meV_per_atom": 1, "magnetic_order": "none"}, "notes_on_the_results": {"notes": ["The bands have a gap of 3.02 eV, against a gap of 3.02 eV without spin–orbit coupling.", "The sums count the calculated bands' states within 1.2 eV of the band edges, with BoltzTraP2's limit on the Fermi function's argument (fd._FD_XMAX) set to 60. For the second set, our script finds the mean squared velocity at each energy in bins of 0.005 meV, on up to eight randomly shifted k-meshes.", "BoltzTraP2 interpolated the bands from 162 k-points that symmetry leaves distinct, and misses further points near the edges by about 2 meV. The crystal's lattice planes lie up to 17.8 Å apart, so each k-point near a band edge was put on a line of 16 across the zone, at right angles to those planes. As a check, the sums were repeated with lines of half as many, and with a Fourier series that is smoother from one line to the next, each time with other random shifts. That changes the given tables of Seebeck coefficients and conductivities by 4% or less, with a coefficient's size taken as at least 86 μV/K and at most 500. Any that it changes by over 5%, or doesn't give, is null, as is an axis's coefficient wherever its conductivity is. So is any mass or power factor that rests on one, or itself changes by over 10%, or whose best doping isn't settled.", "The highest power factor is sought among the dopings of 10¹⁷ to 10²¹ per cm³ that give the coefficient the carriers' own sign, and leave the Fermi level within 0.5 eV of the gap. At 900 K it is still rising at one of those limits."]}, "run_times": {"this_property": ["r²SCAN+SOC single point with band energies, 2 runs (68 atoms, 12 k-points): 2.0 min (bands at 18 k-points) and 6.2 min (bands at 56 k-points) on 16 vCPUs (AMD EPYC).", "r²SCAN+SOC single point with band energies, 2 runs (68 atoms, 12 k-points, bands at 67 k-points): 6.4 to 6.7 min each on 16 vCPUs (Intel Xeon).", "BoltzTraP2, band interpolation and Boltzmann transport, 3 runs (68 atoms, 69 bands): from 64 s (90 irreducible k-points) to 92 s (162 irreducible k-points) on 4 vCPUs (AMD EPYC), summing to 3.9 min.", "Together these used 5.9 vCPU-hours."]}}